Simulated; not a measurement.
{"formula": "Na3Zn2AuO6", "space_group": "C2/m", "property": "orbital make-up of the electronic states", "method": {"name": "r²SCAN, with Löwdin's projections of the states", "program": "our DFT code", "known_error": "In our tests on 61 crystals, our DFT code and VASP agreed within 0.05 eV on a centre and 1 point on a share nine times in ten, but another choice of orbitals often changes a share by 10 to 60% of itself, and typically moves a centre by 0.1 eV, or by 0.3 for an early metal's d and 0.7 for a metal's p."}, "notes": ["Our DFT code projects the states on free atoms' orbitals, made orthogonal by Löwdin's method, and our own script averages over energy, so counts and shares are approximate.", "A shell's centre is the mean energy of the middle 80% of its filled states, over all its element's atoms, and its marks are the means around their 10% and 90% points. Its count includes its share of the bonds, so a formally empty shell has one too.", "What a shell has below the lowest energy that is counted, as in the 2s bands of N, O and F, is left out, so its count can be short.", "In our tests against measurement (in arXiv:1505.05245 and arXiv:2007.11150), r²SCAN put the d states of Zn and Cd 1.6 to 3.2 eV too high.", "Energies are from the valence-band top, and states are counted down to −12 eV, or −17 for Zn 3d. A shell may have gaps between its marks, so its centre is a mean and needn't be a level. Weight in a distant band can pull a mark far out, and the centre too.", "The shares of the highest filled and the lowest empty state are means over any states that are degenerate with them. Those within 0.3 eV can differ, since a flatter band nearby can outweigh that state.", "The rest of the states lies in shells that aren't named, such as most elements' outer s, or in no orbital, as between the atoms. Most metals' empty p shells aren't projected on, so their neighbours' counts and shares take in part of that weight.", "These states are calculated without spin–orbit coupling, which would split Au 5d.", "The remaining notes are on the crystal's structure and ground state.", "The gap of an oxide of Zn, Cd, In or tetravalent Sn in r²SCAN is often half the real one."], "structure": {"cell": {"a": 5.385, "b": 9.296, "c": 5.58, "beta": 108.96}, "sites": [["Na", "2a", 0, 0, 0], ["Na", "4g", 0, 0.3301, 0], ["Zn", "4h", 0, 0.1662, 0.5], ["Au", "2d", 0, 0.5, 0.5], ["O", "4i", 0.2516, 0, 0.705], ["O", "8j", 0.2271, 0.3411, 0.7071]], "relaxed_in": "r²SCAN", "starting_structure": "a guess, made by putting other elements into another crystal's structure, and relaxing or resizing it with learned potentials"}, "values": {"filled_shells": {"Zn 3d": {"electrons_per_atom": 9.9, "centre_eV": -4.18, "lower_mark_eV": -5.0, "upper_mark_eV": -2.1}, "Au 5d": {"electrons_per_atom": 8.2, "centre_eV": -5.53, "lower_mark_eV": -6.6, "upper_mark_eV": -1.6}, "O 2p": {"electrons_per_atom": 5.1, "centre_eV": -2.4, "lower_mark_eV": -5.8, "upper_mark_eV": -0.4}}, "shares_within_0.3_eV_of_the_valence_band_top_percent": {"O 2p": 79, "Zn 3d": 15, "Au 5d": 4, "the rest": 2}, "shares_within_0.3_eV_of_the_conduction_band_bottom_percent": {"O 2p": 58, "Au 5d": 33, "the rest": 9}, "shares_of_the_highest_filled_state_percent": {"O 2p": 79, "Zn 3d": 12, "Au 5d": 7, "the rest": 1}, "shares_of_the_lowest_empty_state_percent": {"O 2p": 56, "Au 5d": 32, "Zn 3d": 1, "the rest": 11}}, "ground_state": {"method": "r²SCAN", "program": "our DFT code", "energy_above_hull_meV_per_atom": 0, "magnetic_order": "none"}, "run_times": {"this_property": ["Our DFT code, r²SCAN single point with density of states (12 atoms, 180 k-points, 1,859-point k-mesh for the density of states): 17 s on 16 vCPUs (AMD EPYC)."]}}